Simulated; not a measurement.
{"formula": "RbSbH2Br8", "space_group": "P-1", "property": "relaxed structure and formation energy", "method": {"name": "r²SCAN+rVV10", "program": "dft", "known_error": "On layered crystals in our tests, it missed measured formation enthalpies by 0.08 eV per atom and volumes by 1.9% on average. Its competing phases and elements may have used any of our builds. Put on one zero, their energies agreed within 0.13 meV per atom in nine of ten, but about one magnetic run in fifty ended in another state."}, "notes": ["The values with spin–orbit coupling rest on a further run, with no atom moved. All the others leave it out.", "The hull is built from a list of measured and predicted phases of these elements, in the same method. Most of those were relaxed by a learned potential and then loosely by DFT, which in a few left the potential's cell as it was.", "A label such as Br1 counts that element's sites, in the structure's order.", "The formation energy is relative to bcc Rb, rhombohedral Sb, H₂ molecules and solid Br₂.", "Our list of phases has no other structure of this formula, so none was compared.", "The gap of a halide in r²SCAN+rVV10 is typically 25 to 35% too narrow, by our tests."], "caution": "Some of these results are doubtful; see the notes after them.", "structure": {"cell": {"a": 6.52, "b": 6.586, "c": 9.385, "alpha": 76.48, "beta": 79.02, "gamma": 77.83}, "sites": [["Rb", "1a", 0, 0, 0], ["Sb", "1b", 0, 0, 0.5], ["H", "2i", 0.4541, 0.7169, 0.2709], ["Br", "2i", 0.1641, 0.221, 0.2538], ["Br", "2i", 0.0904, 0.2516, 0.6418], ["Br", "2i", 0.3616, 0.7591, 0.5237], ["Br", "2i", 0.5156, 0.6945, 0.1177]], "relaxed_in": "r²SCAN+rVV10", "before_relaxation": {"source": "a calculated one from the Alexandria database", "space_group": "P-1", "cell": {"a": 7.168, "b": 7.498, "c": 9.627, "alpha": 76.07, "beta": 79.99, "gamma": 71.09}, "sites": [["Rb", "1a", 0, 0, 0], ["Sb", "1b", 0, 0, 0.5], ["H", "2i", 0.4397, 0.7381, 0.2523], ["Br", "2i", 0.0873, 0.2193, 0.2585], ["Br", "2i", 0.0961, 0.2114, 0.6378], ["Br", "2i", 0.364, 0.7756, 0.4905], ["Br", "2i", 0.4969, 0.709, 0.1035]]}}, "values": {"formation_energy_eV_per_atom": -0.656, "energy_above_hull_meV_per_atom": 35, "cohesive_energy_eV_per_atom": 2.34, "band_gap_eV": 1.31, "gap_is_direct": false, "least_direct_gap_eV": 1.49, "density_g_per_cm3": 3.72, "volume_Å3_per_atom": 31.56, "magnetic_order": "none", "formation_energy_with_spin_orbit_eV_per_atom": -0.654, "band_gap_with_spin_orbit_eV": 1.31, "least_direct_gap_with_spin_orbit_eV": 1.43, "dimensions_of_bonding": 2, "is_polar": false, "nearest_neighbours_Å": {"H–Br": 1.45, "Sb–Br": 2.57, "Rb–Br": 3.38}, "neighbours": {"Rb": "8 Br at 3.38 to 3.94 Å", "Sb": "6 Br (4 at 2.57 and 2 at 2.60 Å) [SbBr₆ octahedron]", "H": "1 Br at 1.45 Å, facing 1 Br at 2.40 Å (Br–H···Br 178°)", "Br1 and Br2": "1 Sb at 2.57 to 2.60 Å and 1 Rb at 3.38 to 3.49 Å", "Br3": "1 H at 2.40 Å (bonded to another atom) and 1 Sb at 2.57 Å", "Br4": "1 H at 1.45 Å and 2 Rb at 3.75 and 3.94 Å (Rb–Br–Rb 116°)"}, "lowest_mixture_of_other_formulas": [{"formula": "RbSbBr6", "space_group": "C2/c", "share_of_atoms": 0.667, "formation_energy_eV_per_atom": -0.905, "structure_is_by_analogy": true}, {"formula": "HBr", "space_group": "Cmc2_1", "share_of_atoms": 0.333, "formation_energy_eV_per_atom": -0.264, "structure_is_from": "the Materials Project"}], "energy_above_that_mixture_meV_per_atom": 35}, "notes_on_the_results": {"notes": ["DFT reaches this structure both by itself and after a learned potential has taken the relaxation's first steps. No distortion of lower symmetry was looked for, except any that an order of spins or orbitals brings, so the crystal may be unstable against one.", "The crystal's relaxation moved far from the starting structure.", "The strongest bonds, judged by their lengths, form layers, and the shortest contact between those is H–Br at 3.38 Å. Between atoms other than H it is Br–Br at 3.59 Å.", "No moments survive from a start with parallel spins.", "The band gap is indirect, from the zone-boundary point k = (0, 0.5, 0) to the zone-boundary point k = (0.5, 0.5, 0). The least direct gap lies at Γ. Here k is in the reciprocal axes of the conventional cell."]}, "run_times": {"relaxation_and_ground_state": ["The learned potential PET-MAD, first guess at the structure, which DFT may not use (12 atoms): 15 s on 4 vCPUs (AMD EPYC).", "r²SCAN+rVV10 single point, 2 runs (12 atoms, spin-polarised): 14 s (24 k-points) and 15 s (32 k-points) on 16 vCPUs (Intel Xeon).", "r²SCAN+rVV10 single point (12 atoms, 18 k-points): 13 s on 4 vCPUs (Intel Xeon).", "r²SCAN+rVV10 relaxation, 4 runs (12 atoms): from 7 s (18 k-points, 7 steps) to 17 s (32 k-points, 9 steps) on 16 vCPUs (Intel Xeon), summing to 54 s.", "r²SCAN+rVV10 single point with band energies, 2 runs (12 atoms, 32 k-points): 6 s (bands at 36 k-points) and 9 s (bands at 113 k-points) on 16 vCPUs (AMD EPYC).", "r²SCAN+rVV10+SOC single point with band energies (12 atoms, 18 k-points, bands at 11 k-points): 11 s on 16 vCPUs (Intel Xeon).", "Together these used 31 vCPU-minutes."]}}